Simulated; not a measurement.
{"formula": "Ba2SeI2", "space_group": "R-3m", "property": "relaxed structure and formation energy", "method": {"name": "r²SCAN+rVV10", "program": "dft", "known_error": "On layered crystals in our tests, it missed measured formation enthalpies by 0.08 eV per atom and volumes by 1.9% on average. Its competing phases and elements may have used any of our builds. Put on one zero, their energies agreed within 0.13 meV per atom in nine of ten, but about one magnetic run in fifty ended in another state."}, "notes": ["A learned potential took the relaxation's first steps, and DFT finished it. No distortion of lower symmetry was looked for, except any that an order of spins or orbitals brings, so the crystal may be unstable against one.", "The values with spin–orbit coupling rest on a further run, with no atom moved. All the others leave it out.", "The hull is built from a list of measured and predicted phases of these elements, in the same method. Most of those were relaxed by a learned potential and then loosely by DFT, which in a few left the potential's cell as it was.", "The formation energy is relative to bcc Ba, trigonal Se and solid I₂.", "Our list of phases has no other structure of this formula, so none was compared.", "The gap in r²SCAN+rVV10 is typically 20 to 30% too narrow, by our tests.", "With spin–orbit coupling a gap in r²SCAN+rVV10 is usually too narrow, so it needn't be nearer the real one than the gap without."], "values": {"formation_energy_eV_per_atom": -2.134, "energy_above_hull_meV_per_atom": 81, "cohesive_energy_eV_per_atom": 4.15, "band_gap_eV": 3.02, "gap_is_direct": false, "least_direct_gap_eV": 3.32, "density_g_per_cm3": 4.56, "volume_Å3_per_atom": 44.27, "magnetic_order": "none", "formation_energy_with_spin_orbit_eV_per_atom": -2.124, "band_gap_with_spin_orbit_eV": 2.83, "least_direct_gap_with_spin_orbit_eV": 3.13, "dimensions_of_bonding": 2, "is_polar": false, "nearest_neighbours_Å": {"Ba–Se": 3.35, "Ba–I": 3.41}, "neighbours": {"Ba": "3 Se at 3.35 Å and 3 I at 3.41 Å [BaSe₃I₃ octahedron]", "Se": "6 Ba at 3.35 Å", "I": "3 Ba at 3.41 Å"}, "lowest_mixture_of_other_formulas": [{"formula": "BaI2", "space_group": "Pnma", "share_of_atoms": 0.6, "formation_energy_eV_per_atom": -2.096, "structure_is_from": "the Materials Project"}, {"formula": "BaSe", "space_group": "Fm-3m", "share_of_atoms": 0.4, "formation_energy_eV_per_atom": -2.395, "structure_is_from": "the Materials Project"}], "energy_above_that_mixture_meV_per_atom": 81}, "structure": {"cell": {"a": 4.846, "c": 32.658}, "sites": [["Ba", "6c", 0, 0, 0.3899], ["Se", "3a", 0, 0, 0], ["I", "6c", 0, 0, 0.2171]], "relaxed_in": "r²SCAN+rVV10", "before_relaxation": {"source": "a calculated one from the Alexandria database", "space_group": "R-3m", "cell": {"a": 4.925, "c": 34.671}, "sites": [["Ba", "6c", 0, 0, 0.387], ["Se", "3a", 0, 0, 0], ["I", "6c", 0, 0, 0.2235]]}}, "notes_on_the_results": {"notes": ["Through its 3 Se and 3 I, Ba shares edges with 9 Ba, and corners with 3 Ba (Ba–Se–Ba 180°).", "The strongest bonds, judged by their lengths, form layers, and the shortest contact between those is I–I at 4.32 Å.", "No moments survive from a start with parallel spins.", "The band gap is indirect, from Γ to the zone-boundary point k = (0, 0.5, 1). The least direct gap lies at the zone-boundary point k = (0.5, 0, 0.5). Here k is in the reciprocal axes of the conventional cell."]}, "run_times": {"relaxation_and_ground_state": ["The learned potential PET-MAD, first guess at the structure, which DFT may not use (5 atoms): 10 s on 4 vCPUs (Intel Xeon).", "r²SCAN+rVV10 single point, 2 runs (5 atoms): 5 s (32 k-points) and 11 s (49 k-points, spin-polarised) on 4 vCPUs (Intel Xeon).", "r²SCAN+rVV10 relaxation (5 atoms, 49 k-points, 6 steps): 13 s on 4 vCPUs (Intel Xeon).", "r²SCAN+rVV10 relaxation (5 atoms, 242 k-points, 2 steps): 3 s on 16 vCPUs (AMD EPYC).", "r²SCAN+rVV10 single point with band energies, 2 runs (5 atoms, 49 k-points): 12 s (bands at 40 k-points) and 13 s (bands at 57 k-points) on 4 vCPUs (Intel Xeon).", "r²SCAN+rVV10+SOC single point with band energies (5 atoms, 32 k-points, bands at 9 k-points): 10 s on 4 vCPUs (Intel Xeon).", "r²SCAN+rVV10+SOC single point with band energies (5 atoms, 32 k-points, with a search for the band edges over many further k-points): 5 s on 16 vCPUs (Intel Xeon).", "Together these used 7.1 vCPU-minutes."]}}